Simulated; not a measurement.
{"formula": "Sc(H2PO4)3", "space_group": "R3c", "property": "surface energy and band edges", "of": {"face": "(1 1 -2 6)", "terminations": ["H, with O at 0.39 Å, H2O (out of H4O3) at 0.60 Å, 3 O (out of HO3) at 1.00 Å, HP (out of HP2O4) at 1.35 Å, H3PO2 (out of H3P2O4) at 2.15 Å, P at 2.32 Å, O (out of HO2) at 2.53 Å, 3 O at 2.75 Å, O at 2.90 Å, H at 3.00 Å, O at 3.09 Å, O at 3.39 Å, H4O2 (out of H4O3) at 3.62 Å, 3 O (out of HO3) at 4.00 Å and P at 4.18 Å beneath it as cut", "H (out of HO3), with O (out of H4O3) at 0.18 Å, HO (out of HO2) at 1.45 Å, PO2 (out of H3P2O4) at 1.76 Å, Sc2HO2 at 2.16 Å, PO4 (out of HP2O4) at 2.56 Å, P at 2.75 Å, H (out of HO3) at 3.00 Å, H2O2 (out of H4O3) at 3.26 Å, O at 3.85 Å and O at 4.03 Å beneath it as cut"]}, "method": {"name": "r²SCAN on a slab", "program": "dft"}, "notes": ["The cut isn't flat, but goes round some atoms.", "The cut breaks 3.5 Sc–O (2.07 Å) bonds per nm², besides 8.1 H···O (1.82 to 1.84 Å) hydrogen bonds, for the two new faces together.", "The slab's two sides differ, so its energy and stress are their means, and any pair of numbers is in the order of the terminations.", "The slab is bare and stoichiometric. A learned potential (PET-OMat) chose its cut.", "The remaining notes are on the crystal's structure and ground state.", "The gap in r²SCAN is typically 20 to 30% too narrow, by our tests."], "caution": "Some of these results are doubtful; see the notes after them.", "structure": {"cell": {"a": 8.3, "c": 26.02}, "sites": [["Sc", "6a", 0, 0, -0.0006], ["H", "18b", -0.0162, 0.4967, 0.019], ["H", "18b", 0.0526, 0.2615, 0.7622], ["P", "18b", 0.0105, 0.3314, 0.5836], ["O", "18b", 0.0327, 0.5022, 0.9498], ["O", "18b", 0.0541, 0.2285, 0.544], ["O", "18b", 0.1604, 0.4371, 0.622], ["O", "18b", 0.1798, 0.3813, 0.8889]], "relaxed_in": "r²SCAN", "starting_structure": "a calculated one from the Materials Project", "slab": {"atoms": 264, "thickness_A": 18.0, "surface_cell": {"a": 12.93, "b": 14.38, "gamma": 111.8}}}, "values": {"mean_surface_energy_J_per_m2": null, "ionisation_energy_eV": null, "electron_affinity_eV": null}, "ground_state": {"method": "r²SCAN", "program": "dft", "energy_above_hull_meV_per_atom": 0, "magnetic_order": "none"}, "notes_on_the_results": {"notes": ["As cut, the slab has an electric field inside, from a polar cut or from charge that passes between its sides, and it wasn't relaxed. Another termination of this face needn't have one. Such a field tilts a slab's levels, and makes its energy depend on its thickness. So its figures are unreliable, and none is given as a value."], "on_the_method": {"known_error": "None applies, since it gives no value."}}, "run_times": {"this_property": ["The learned potential PET-OMat, first guess at the structure, which DFT may not use (44 atoms): 21 s on 4 vCPUs (AMD EPYC).", "The learned potential PET-OMat, screening and relaxations of candidate slabs, 9 runs: from 7 s (at most 128 atoms) to 19 min (at most 200 atoms, 10 faces) on 16 vCPUs, summing to 50 min.", "r²SCAN single point, 16 runs: from 19 s (44 atoms, 42 k-points) to 26 min (264 atoms, 20 k-points, cell with vacuum) on 16 vCPUs, summing to 88 min.", "r²SCAN single point, 4 runs (44 atoms): from 33 s to 57 s (both of those: 36 k-points) on 4 vCPUs (AMD EPYC), summing to 2.9 min.", "r²SCAN single point with band energies (44 atoms, 16 k-points, bands at 1 k-point): 17 s on 4 vCPUs (AMD EPYC).", "HSE06 single point (44 atoms, 16 k-points): 19 s on 16 vCPUs (AMD EPYC).", "Together these used 37 vCPU-hours.", "These runs were for 5 cuts of its faces together."]}}